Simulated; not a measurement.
{"formula": "BaIrSb2", "space_group": "R-3m", "property": "Bader charges", "method": {"name": "r²SCAN+rVV10, with Bader's analysis of the density", "program": "our DFT code", "known_error": "In our tests on over 100 crystals, our DFT code's and VASP's mean charges of an element differed by 0.01 e in the median, and by about 0.3 e at most, in perchlorates, where our DFT code's match a calculation with all the electrons."}, "notes": ["A Bader charge is not an oxidation state: in a salt it's usually smaller, and in an alloy it also counts how the atoms share the space.", "Our own script averages the atoms' charges, and gives any maximum of the density on a bond between two like atoms of a non-metal or metalloid to those atoms.", "Electrons between the atoms, as in an electride, count as an atom's unless the density has a maximum there.", "The values leave out spin–orbit coupling."], "caution": "The crystal's structure or ground state is in some doubt; see the notes after the results.", "values": {"mean_charges_e": {"Ba": 1.21, "Ir": -1.02, "Sb": -0.09}, "mean_basin_volumes_Å3": {"Ba": 27.8, "Ir": 25.4, "Sb": 27.3}}, "structure": {"cell": {"a": 4.383, "c": 19.425}, "sites": [["Ba", "3a", 0, 0, 0], ["Ir", "3b", 0, 0, 0.5], ["Sb", "6c", 0, 0, 0.2179]], "relaxed_in": "r²SCAN+rVV10", "starting_structure": "a calculated one from the Alexandria database"}, "ground_state": {"method": "r²SCAN+rVV10", "program": "our DFT code", "energy_above_hull_meV_per_atom": 90, "magnetic_order": "none"}, "notes_on_the_results": {"notes": ["The remaining notes are on the crystal's structure and ground state.", "The crystal lies 90 meV per atom above another structure of this formula, one from OQMD in space group Cmcm."]}, "run_times": {"this_property": ["Our DFT code, r²SCAN+rVV10 single point with Bader charges (4 atoms, 2,048 k-points): 26 s on 4 vCPUs (Intel Xeon)."]}}